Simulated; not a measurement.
{"property": "how strain changes a hop's barrier", "host": "hcp Ti", "formula": "Ti", "defect": "an interstitial O", "symbol": "O_i", "method": "Plane-wave PAW DFT, in a supercell of 96 sites with 4×4×3 k-points, Methfessel–Paxton smearing of 0.2 eV and the defect's own symmetry, at 0 K and without vibrations, dispersion or spin–orbit coupling. The starts are the lowest form and the highest saddle of the lowest path for long-range travel that a search with elastic bands had found in r²SCAN, without strain and with an older build. PBEsol relaxed the atoms to 0.005 eV/Å without strain, and to 0.01 at each strain of the series. The saddle, to twice those forces, came from a minimum-mode search on 2×2×2 k-points that tested its curvature and order once but not its ends, and was mostly followed by relaxations across that mode and our own Newton steps along it. r²SCAN and RPBE each moved the atoms again, without strain. Each method has its own lattice and elastic constants, and its cutoff's middle is 510 eV in PBEsol, 570 eV in r²SCAN and 510 eV in RPBE. Each relaxed cell was searched for lower electronic states of that symmetry. A strained one starts from the unstrained structure and magnetic order, so another form may come lower under strain. Dipoles come from the stress less the perfect supercell's, averaged over the defect's own symmetry.", "known_error": "This kind missed its check against measurements. The main methods missed five measured migration volumes, all small and four of them in metals, by 93% of their mean size on average, and one in its sign. PBEsol came within 15% on average of ten activation volumes of diffusion in Cu, Ag, Au and Al, but those are mostly the vacancy's formation. Five interstitials' anisotropies at rest in bcc metals came within 4% on average, though four were measured only as one range. No compound or saddle's anisotropy was checked. The k-mesh suits the barrier and the migration volume, in which its error mostly cancels, but is coarse for each state's own relaxation volume and dipole. ", "definitions": "Strain and stress are positive in tension. The conventional cell's a lies along x and its b in the plane of x and y, and tensors are listed as xx, yy, zz, yz, xz and xy. The elastic dipole is minus the formation energy's slope in the strain, with the atoms' chemical potentials fixed. The relaxation volume is that energy's slope in the pressure, where 1 Å³ is 6.24 meV/GPa. It's the crystal's change of volume at a fixed number of sites. An atom's listed neighbours are only its nearest, and may leave out bonds that are over about a tenth longer. The barrier is the saddle's energy over the lowest form's, which needn't lie beside it, and leaves out the defect's formation. The migration dipole is the saddle's less the mean over the lowest form's orientations, and a positive migration volume means that pressure raises the barrier. Under biaxial strain the crystal is a film on the named plane with a free face, and under uniaxial stress a bar along the named direction with free sides, both by linear elasticity. Slopes are for the printed orientation under each equivalent plane or direction. The series takes at each sign the one that lowers the energy most, as if the defect could turn, and does so for the form and the saddle separately, so it gives the easiest copy of this hop, which needn't be enough for long-range travel. The barrier's slopes hold only while a strain splits the lowest form's orientations by less than kT.", "notes": ["In this host the slopes under biaxial strain or uniaxial stress may depend on the k-mesh. In three of eight repeats on a finer k-mesh in non-cubic metals, a single defect's slope under biaxial strain or uniaxial stress moved by 12 to 17%, while its volume held.", "At a biaxial strain of +2% in PBEsol, the saddle may have changed its form, as an atom moved 0.35 Å.", "At a uniaxial strain of +1% in PBEsol, the saddle may have changed its form, as an atom moved 0.28 Å and its energy is 16 meV lower than the stresses account for."], "host_crystal": {"space_group": "P6_3/mmc", "a_b_c_Å": {"PBEsol": [2.901, 2.901, 4.589], "r²SCAN": [2.936, 2.936, 4.637], "RPBE": [2.966, 2.966, 4.694]}, "volume_per_atom_Å3": {"PBEsol": 16.72, "r²SCAN": 17.3, "RPBE": 17.89}, "bulk_modulus_GPa": {"PBEsol": 120, "r²SCAN": 118, "RPBE": 106}, "elastic_constants_in_PBEsol_GPa": {"C11": 178, "C12": 96, "C13": 82, "C33": 201, "C44": 41, "C66": 41}}, "lowest_form": {"structure_in_PBEsol": {"point_group_within_0.04_Å": "-3m", "in_words": "One O lies between the sites, with 6 Ti at 2.06 Å.", "nearest_atoms_Å": ["O 0.00 0.00 0.00", "Ti -1.45 0.84 1.19", "Ti 1.45 -0.84 -1.19", "Ti -1.45 -0.84 -1.19", "Ti 0.00 -1.68 1.19", "Ti 0.00 1.68 -1.19", "Ti 1.45 0.84 1.19"]}, "elastic_dipole_eV": {"PBEsol": [2.4, 2.4, 4.1, 0.0, 0.0, 0.0], "r²SCAN": [2.0, 2.0, 3.7, 0.0, 0.0, 0.0], "RPBE": [1.9, 1.9, 3.6, 0.0, 0.0, 0.0]}, "relaxation_volume_Å3": {"PBEsol": 4.0, "r²SCAN": 3.5, "RPBE": 3.7}}, "saddle": {"structure_in_PBEsol": {"point_group_within_0.04_Å": "m", "in_words": "One O lies between the sites, with 3 Ti at 1.88 to 1.93 Å, 1 Ti at 2.42 Å and 1 Ti at 2.67 Å.", "nearest_atoms_Å": ["O 0.00 0.00 0.00", "Ti -0.73 -1.58 0.72", "Ti 1.00 1.42 0.72", "Ti -0.75 0.43 -1.73", "Ti -2.00 1.16 0.69", "Ti 2.24 -1.29 0.70"]}, "elastic_dipole_eV": {"PBEsol": [5.2, 6.6, 7.0, -0.2, 0.4, 1.2], "r²SCAN": [5.6, 6.7, 6.8, -0.5, 0.9, 0.9], "RPBE": [5.8, 6.4, 7.0, -0.4, 0.6, 0.6]}, "relaxation_volume_Å3": {"PBEsol": 8.4, "r²SCAN": 8.7, "RPBE": 9.7}}, "hop": {"largest_moves_between_its_ends": "O by (1.5, -0.8, -1.2) Å", "barrier_eV": {"PBEsol": 2.18, "r²SCAN": 2.25, "RPBE": 1.92}, "migration_dipole_eV": {"PBEsol": [2.8, 4.2, 2.9, -0.2, 0.4, 1.2], "r²SCAN": [3.7, 4.7, 3.1, -0.5, 0.9, 0.9], "RPBE": [3.9, 4.5, 3.4, -0.4, 0.6, 0.6]}, "migration_volume_Å3": {"PBEsol": 4.4, "r²SCAN": 5.2, "RPBE": 6.0}, "slopes_of_the_barrier": {"meV_per_%_of_biaxial_strain": {"(0 0 1)": {"PBEsol": -46, "r²SCAN": -60, "RPBE": -58}}, "meV_per_%_of_strain_under_uniaxial_stress": {"[1 0 0], [0 1 0]": {"PBEsol": -3, "r²SCAN": -11, "RPBE": -13}, "[1 1 0]": {"PBEsol": -33, "r²SCAN": -33, "RPBE": -27}}}, "classical_rates_with_an_assumed_prefactor_of_1e13_per_s": {"at_400_°C": {"log10_of_hops_per_s": {"PBEsol": -3.3, "r²SCAN": -3.8, "RPBE": -1.4}, "factor_at_1_GPa_of_pressure": {"PBEsol": 0.62, "r²SCAN": 0.57, "RPBE": 0.52}, "range_of_the_methods_in_decades": 2.5}}}, "agreement_of_the_methods": "Each of the defect's volumes and slopes has 3 methods. Of the 6 that aren't close to zero, they agree on every sign, and their range is a median 21% of the largest size.", "series_in_PBEsol": {"hydrostatic_pressure": {"volume_change_%": [-1.5, 0.0, 1.5], "pressure_GPa": [1.85, 0.0, -1.74], "lowest_form": {"mean_distance_from_O_to_its_6_nearest_Ti_Å": [2.048, 2.055, 2.062]}, "saddle": {"mean_distance_from_O_to_its_3_nearest_Ti_Å": [1.928, 1.899, 1.9]}, "barrier_eV": [2.223, 2.179, 2.128]}, "biaxial_strain_on_(0 0 1)": {"strain_%": [-2.0, -1.0, 0.0, 1.0, 2.0], "stress_GPa": [-4.27, -2.1, 0.0, 2.02, 3.94], "volume_change_per_unit_strain": 1.18, "lowest_form": {"mean_distance_from_O_to_its_6_nearest_Ti_Å": [2.046, 2.051, 2.055, 2.059, 2.062]}, "saddle": {"mean_distance_from_O_to_its_3_nearest_Ti_Å": [1.893, 1.895, 1.899, 1.941, 1.954]}, "barrier_eV": [2.258, 2.222, 2.179, 2.12, 2.022]}, "uniaxial_stress_along_[1 0 0]_unless_another_is_named": {"strain_%": [-1.0, 0.0, 1.0], "stress_GPa": [-1.25, 0.0, 1.1], "volume_change_per_unit_strain": 0.34, "lowest_form": {"mean_distance_from_O_to_its_6_nearest_Ti_Å": [2.054, 2.055, 2.056]}, "saddle": {"direction": ["[1 0 0]", null, "[1 1 0]"], "mean_distance_from_O_to_its_3_nearest_Ti_Å": [1.904, 1.899, 1.943]}, "barrier_eV": [2.16, 2.179, 2.101]}}, "run_times": ["PBEsol relaxation and search for lower states of the perfect supercell, in the DFT code (96 atoms): 96 s on 32 vCPUs (AMD EPYC).", "PBEsol relaxation and search for lower states, in the DFT code (97 atoms): 186 s on 32 vCPUs (Intel Xeon).", "PBEsol relaxations and searches for lower states under strain of the perfect supercell, in the DFT code, 4 runs (96 atoms): 123 to 318 s each on 32 vCPUs (AMD EPYC).", "PBEsol relaxations and searches for lower states under strain, in the DFT code, 3 runs (97 atoms): 411 to 1,167 s each on 32 vCPUs (AMD EPYC, Intel Xeon).", "PBEsol saddle search, in the DFT code (97 atoms): 467 s on 32 vCPUs (AMD EPYC).", "PBEsol saddle search and search for lower states, in the DFT code (97 atoms): 560 s on 32 vCPUs (AMD EPYC).", "PBEsol saddle searches and searches for lower states under strain, in the DFT code, 3 runs (97 atoms): 3,608 to 6,221 s each on 32 vCPUs (AMD EPYC, Intel Xeon).", "r²SCAN relaxation and search for lower states of the perfect supercell, in the DFT code (96 atoms): 176 s on 32 vCPUs (AMD EPYC).", "r²SCAN relaxation and search for lower states, in the DFT code (97 atoms): 265 s on 32 vCPUs (AMD EPYC).", "r²SCAN saddle search and search for lower states, in the DFT code (97 atoms): 1,367 s on 32 vCPUs (Intel Xeon).", "RPBE relaxation and search for lower states of the perfect supercell, in the DFT code (96 atoms): 70 s on 32 vCPUs (AMD EPYC).", "RPBE relaxation and search for lower states, in the DFT code (97 atoms): 131 s on 32 vCPUs (AMD EPYC).", "RPBE saddle search and search for lower states, in the DFT code (97 atoms): 787 s on 32 vCPUs (Intel Xeon)."]}